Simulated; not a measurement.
{"formula": "KLuW2O8", "space_group": "C2/c", "property": "the electronic and static permittivities, Born charges and optical vibrations at Γ", "method": {"name": "the dielectric response, starting from the crystal as relaxed in PBE+D3", "program": "our DFT code", "run_in": "PBE+D3", "as_run": ["Our DFT code calculated the response to a field and the vibrations at Γ by perturbation theory in PBE+D3, for the relaxed crystal."], "by_quantity": ["birefringence: PBE+D3, of the electrons alone, at long wavelengths; in size", "refractive index: PBE+D3, of the electrons alone, at long wavelengths"], "in_general": "Perturbation theory gives the electronic permittivity and, except in most magnets, the Born charges. Where it can't take the ground state's functional, another stands in. Harmonic vibrations give the ions' part. Against measurements, r²SCAN's electronic permittivity was typically 5% off (HSE06's 2%), at worst 31% high or 66% low, and the top frequency 3%. Across 120 crystals, r²SCAN's static permittivity was typically 4% off below 20, and 21% above. Our DFT code gives the electrons' response and force constants. A repeat uses VASP. Our own scripts take slopes where runs give only forces or Berry phases, impose symmetry and sum rules, find the modes, and apply Gonze and Lee's formulas."}, "notes": ["Our DFT code calculated the response to a field and the vibrations at Γ by perturbation theory in PBE+D3, for the relaxed crystal."], "values": {"electronic_permittivity": 4.4, "static_permittivity": 13.8, "refractive_index": 2.099, "birefringence": 0.101, "lowest_optical_vibration_at_Γ_in_cm⁻¹": 59, "highest_vibration_at_Γ_without_the_longitudinal_shift_in_cm⁻¹": 913, "highest_vibration_at_Γ_with_the_longitudinal_shift_in_cm⁻¹": 916}, "structure": {"cell": {"a": 10.705, "b": 10.276, "c": 7.521, "beta": 130.97}, "sites": [["K", "4e", 0, 0.2017, 0.25], ["Lu", "4e", 0, 0.7733, 0.25], ["W", "8f", 0.1979, 0.4993, 0.2354], ["O", "8f", 0.0211, 0.3899, 0.9663], ["O", "8f", 0.1264, 0.0864, 0.689], ["O", "8f", 0.1924, 0.4237, 0.4459], ["O", "8f", 0.2186, 0.1572, 0.1196]], "relaxed_in": "PBE+D3", "starting_structure": "a measured one from the Crystallography Open Database"}, "notes_on_the_results": {"notes": ["Electronic permittivity ε∞, with the ions held: 4.19 along b, and from 4.41 to 4.61 in the plane of a and c, with a mean of 4.40. Well below the gap and above the vibrations, the mean gives a refractive index of 2.099, and the birefringence is 0.101.", "Born charges in e, as means over directions, with their range over an element's sites: K +1.27, Lu +4.71, W +5.72, O −2.40 to −2.04.", "Static permittivity, with the ions free and the cell held: 12.3 along b, and from 12.7 to 16.3 in the plane of a and c, with a mean of 13.8. Of the 9.35 that the ions add to the mean, 1.43 comes from the vibration at 255 cm⁻¹ (kinetic energy 86% O and 14% W), 1.19 from that at 151 cm⁻¹ (49% K, 21% W, 16% Lu and 14% O) and 0.87 from that at 137 cm⁻¹ (67% K, 13% W and 13% Lu). The lowest vibration that adds 0.1 or more is at 98 cm⁻¹ (51% W and 38% Lu), and adds 0.19. The polar vibrations' mean frequency, weighted by what each adds and taken over inverse squares, is 178 cm⁻¹.", "Optical vibrations at Γ, without the longitudinal shift, run from 59 to 913 cm⁻¹, and number 69. The lowest one's kinetic energy is 56% Lu and 35% W, and the highest one's 97% O. With the field that a long polar wave brings, the highest frequency in any direction is 916 cm⁻¹."]}, "run_times": {"this_calculation": ["Our DFT code, PBE+D3 DFPT Γ-point phonons, permittivity and Born charges with their ground state (24 atoms, 3×3×3 k-mesh, 4×4×4 k-mesh for the field's response in a reduced basis): 6.2 min on 16 vCPUs (AMD EPYC)."]}}